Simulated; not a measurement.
{"formula": "K3Tb2DyO6", "space_group": "C2/m", "property": "Bader charges", "method": {"name": "r²SCAN, with Bader's analysis of the density", "program": "our DFT code", "known_error": "In our tests on ten compounds of lanthanides with 4f in the core, our DFT code's charge on the lanthanide was 0.03 to 0.08 e higher than VASP's, and no other element's differed by more."}, "notes": ["A Bader charge is not an oxidation state: in a salt it's usually smaller, and in an alloy it also counts how the atoms share the space.", "Our own script averages the atoms' charges, and gives any maximum of the density on a bond between two like atoms of a non-metal or metalloid to those atoms.", "The remaining notes are on the crystal's structure and ground state.", "Tb and Dy are calculated as trivalent, with their 4f electrons held in the core, so those moments and levels are left out. Their PAW files are pslibrary's, regenerated with an added f projector that was set by agreement with VASP.", "Tb's filled 4f level can really lie above the anions' bands, and narrow the gap greatly.", "The gap in r²SCAN is usually too narrow, unless a real 4f level lies inside it."], "structure": {"cell": {"a": 6.009, "b": 10.407, "c": 6.515, "beta": 107.9}, "sites": [["K", "2a", 0, 0, 0], ["K", "4g", 0, 0.3336, 0], ["Tb", "4h", 0, 0.1667, 0.5], ["Dy", "2d", 0, 0.5, 0.5], ["O", "4i", 0.2306, 0, 0.6869], ["O", "8j", 0.2282, 0.3341, 0.6869]], "relaxed_in": "r²SCAN", "starting_structure": "a calculated one from the Alexandria database"}, "values": {"mean_charges_e": {"K": 0.81, "Tb": 2.11, "Dy": 2.11, "O": -1.46}, "mean_basin_volumes_Å3": {"K": 18.6, "Tb": 14.3, "Dy": 13.8, "O": 16.0}}, "ground_state": {"method": "r²SCAN", "program": "our DFT code", "energy_above_hull_meV_per_atom": 0, "magnetic_order_without_4f_moments": "none"}, "run_times": {"this_property": ["Our DFT code, r²SCAN single point with Bader charges (12 atoms, 192 k-points): 17 s on 4 vCPUs (Intel Xeon)."]}}